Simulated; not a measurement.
{"formula": "YNb6Cl18", "space_group": "R-3", "property": "relaxed structure and formation energy", "method": {"name": "r²SCAN+rVV10", "program": "dft", "known_error": "On compounds with a large volume per atom in our tests, it missed measured formation enthalpies by 0.06 eV per atom and volumes by 1.7% on average. Its competing phases and elements may have used any of our builds. Put on one zero, their energies agreed within 0.13 meV per atom in nine of ten, but about one magnetic run in fifty ended in another state."}, "notes": ["A learned potential took the relaxation's first steps, and DFT finished it. No distortion of lower symmetry was looked for, except any that an order of spins or orbitals brings, so the crystal may be unstable against one.", "In our tests the cohesive energies of 22 transition metals missed by 0.4 eV per atom on average, and a compound carries its elements' errors in proportion.", "A label such as Cl1 counts that element's sites, in the structure's order.", "Our list of phases has no other structure of this formula, so none was compared.", "Its gap is called direct or indirect in the zone of the magnetic cell, which is twice as large as the crystal's primitive cell and folds its bands.", "r²SCAN+rVV10 can choose the wrong magnetic order, or give one to a crystal that really has none."], "caution": "Some of these results are doubtful; see the notes after them.", "values": {"formation_energy_eV_per_atom": -1.8, "energy_above_hull_meV_per_atom": 2, "cohesive_energy_eV_per_atom": 4.54, "band_gap_eV": 0.29, "gap_is_direct": false, "least_direct_gap_eV": 0.32, "density_g_per_cm3": 3.41, "volume_Å3_per_atom": 25.0, "magnetic_order": "antiferromagnetic", "kind_of_order_is_decided_in_this_method": false, "net_moment_μB_per_formula_unit": 0.0, "dimensions_of_bonding": 3, "is_polar": false, "nearest_neighbours_Å": {"Nb–Cl": 2.44, "Y–Cl": 2.64}, "neighbours": {"Y": "6 Cl at 2.64 Å [YCl₆ octahedron]", "Nb": "5 Cl (4 at 2.44 and 1 at 2.62 Å) and 4 Nb at 2.95 Å", "Cl1": "1 Nb at 2.62 Å and 1 Y at 2.64 Å", "Cl2": "2 Nb at 2.44 Å (74° apart)", "Cl3": "2 Nb at 2.44 Å (74° apart)"}, "lowest_mixture_of_other_formulas": [{"formula": "Nb3Cl8", "space_group": "P-3m1", "share_of_atoms": 0.44, "formation_energy_eV_per_atom": -1.655, "structure_is_from": "the Materials Project"}, {"formula": "Nb3Cl7", "space_group": "Cmce", "share_of_atoms": 0.4, "formation_energy_eV_per_atom": -1.604, "structure_is_from": "the Materials Project"}, {"formula": "YCl3", "space_group": "Cmcm", "share_of_atoms": 0.16, "formation_energy_eV_per_atom": -2.705, "structure_is_from": "our own calculations"}], "energy_above_that_mixture_meV_per_atom": 2}, "structure": {"cell": {"a": 9.245, "c": 25.33}, "sites": [["Y", "3a", 0, 0, 0], ["Nb", "18f", 0.0403, 0.2009, 0.5476], ["Cl", "18f", 0.0352, 0.2498, 0.9402], ["Cl", "18f", 0.0464, 0.2327, 0.3898], ["Cl", "18f", 0.056, 0.2469, 0.1673]], "relaxed_in": "r²SCAN+rVV10", "before_relaxation": {"source": "a guess, made by putting other elements into another crystal's structure, and relaxing or resizing it with learned potentials", "space_group": "R-3", "cell": {"a": 9.427, "c": 25.335}, "sites": [["Y", "3a", 0, 0, 0], ["Nb", "18f", 0.044, 0.1985, 0.5476], ["Cl", "18f", 0.0228, 0.2407, 0.9402], ["Cl", "18f", 0.0503, 0.2305, 0.3896], ["Cl", "18f", 0.0529, 0.2568, 0.1668]]}}, "notes_on_the_results": {"notes": ["The hull is built from a list of measured and predicted phases of these elements, in the same method. Most of those were relaxed by a learned potential and then loosely by DFT, which in a few left the potential's cell as it was. Unlike the crystal, the competing phases and elements weren't searched for opposed orders of spins that no one atom holds, which could lower some of them.", "Through its 6 Cl, Y shares corners with 6 Nb. Through its 5 Cl, Nb shares corners with 1 Y and 4 Nb (Nb–Cl–Nb 74°).", "The formation energy is relative to hcp Y (ferromagnetic in r²SCAN+rVV10, unlike the real metal; the moments lower that metal by about 40 meV per Y atom), bcc Nb and Cl₂ molecules.", "The YCl₃ in the mixture lies 29 meV per atom below a measured form, which is in space group C2/m (COD 1528118).", "The magnetic order is undecided, since the lowest states are too close to rank with confidence. Each spin is spread over several atoms or lies between them. The spin density's absolute value adds up to 1.15 μB per formula unit, and the moments within atomic spheres, without their signs, to 0.62. The state that counts as parallel spins has a net moment of 1.00 μB per formula unit.", "The gap depends on the order: in r²SCAN+rVV10 and on the same k-points, another state, with a net moment of 1.0 μB per formula unit, has a gap that is 0.05 eV narrower.", "In r²SCAN+rVV10, a gap as narrow as this crystal's is often half the real one, or less."]}, "run_times": {"relaxation_and_ground_state": ["The learned potential PET-MAD, first guess at the structure, which DFT may not use (25 atoms): 12 s on 4 vCPUs (AMD EPYC).", "r²SCAN+rVV10 single point, 5 runs (25 atoms): from 10 s to 36 s (both of those: 25 k-points, spin-polarised, light settings) on 16 vCPUs (Intel Xeon), summing to 1.7 min.", "r²SCAN+rVV10 single point (25 atoms, 25 k-points, light settings): 20 s on 4 vCPUs (Intel Xeon).", "r²SCAN+rVV10 relaxation (25 atoms, 3×3×3 k-mesh, spin-polarised, 5 steps): 14 s on 16 vCPUs (Intel Xeon).", "r²SCAN+rVV10 single point, 7 runs (spin-polarised): from 12 s (25 atoms, 2×2×2 k-mesh, light settings) to 5.1 min (50 atoms, 32 k-points) on 4 vCPUs (Intel Xeon), summing to 16 min.", "r²SCAN+rVV10 single point, 6 runs (50 atoms, spin-polarised): from 68 s (98 k-points) to 1.8 min (32 k-points) on 16 vCPUs (Intel Xeon), summing to 8.6 min.", "r²SCAN+rVV10 single point with band energies, 2 runs (50 atoms, 32 k-points, spin-polarised): 3.7 min (bands at 33 k-points) and 4.2 min (bands at 48 k-points) on 16 vCPUs (Intel Xeon).", "Together these used 6.0 vCPU-hours."]}}